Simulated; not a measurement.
{"material": "ScSi on InAlP₂(001)", "family": "semiconductors under one contact", "design": {"semiconductor": "InAlP2", "face": "(001)", "contact": "ScSi"}, "name": "ScSi on InAlP₂(001)", "semiconductor": "InAlP2", "semiconductor_face": "(001)", "contact": "ScSi", "contact_structure": "CrB type", "contact_space_group": "Cmcm", "spin": "none, so any magnetic order is left out", "terminating_element": null, "segregated_element": null, "method": "Periodic cells of alternating semiconductor and contact, each with two interfaces and its own orientation of the contact, which takes the strain. The learned potential PET-MAD chose each cell's endings and arrangement. Our DFT code then relaxed all but the semiconductor's middle in r²SCAN (PAW, 480 eV). A barrier joins r²SCAN's Fermi level to the bulk's HSE06 band edges through the electrostatic potential in that middle, with spin–orbit coupling in the valence edge. It and the interface energy are means of the cell's two interfaces. The interface energy is against the bulk semiconductor and the strained contact, whose strain energy is the learned potential's, at the chemical potentials given, which are in the middle of any range that is left free, and against the pure element for any added atoms. That with no reservoir has each cell at the potentials that favour it least, of those that the two crystals allow with the difference between the two mixed elements held as given. A relaxation has settled once its forces are under 0.12 eV/Å and the next step promises under 0.03 eV, or once they are under 0.35 eV/Å and two steps have gained under 0.03 eV.", "check_against_measurements": {"summary": "The calculated electron barriers were compared with 84 published values, for cleanly laid metals and a few silicides on 16 semiconductors, and their difference between two semiconductors under one contact was 0.42 eV off (root mean square), or 0.38 eV without two partly finished cases. Diamond, SiC, GaN and ZnO were then set aside, as their barriers had been 0.6 to 1.2 eV off in separate checks of changing the contact, and on the other eleven it was 0.30 eV off, against 0.58 eV for predicting none, with barriers that were 0.16 eV too low on average, and nearly 0.4 eV on ZnS, ZnTe and CdTe. The difference between two contacts on one III–V crystal was worse than predicting none, and so was that between two nitrides or other such compounds on Si or Ge. On Ge, counting a later comparison, six of the seven contacts that were calculated under 0.35 eV measure 0.49 to 0.60. The ordered alloys, InAs, GaSb, AlSb, AlP, BP, BAs, BeTe, CdSe, the polar faces of CdS, compound contacts on any of these but Si and Ge, hole barriers, interface energies and the effect of changing the face are unchecked.", "properties": {"electron barrier": {"bar": "missed, with an error in a change of 0.42 eV, against a bar of 0.40 and 1.50 for predicting no change, once two partly finished cases are counted", "least_change_taken_as_resolved": "0.45 eV"}}, "failed": {"a barrier's change between two contacts on one III–V crystal": "an error in a change of 0.22 eV, against a bar of 0.40 and 0.17 for predicting no change", "a barrier's change between two nitrides or other such compounds on Si or Ge": "an error in a change of 0.36 eV, against a bar of 0.40 and 0.26 for predicting no change"}}, "notes": ["every interface is clean and at 0 K; the search lets the outer 3 to 4 Å of each crystal mix, which for a reactive metal can take up most or all of the contact, as that may be only 11 Å thick", "the search is short and can miss the lowest arrangement, and the barriers have no image lowering or band bending", "the k-mesh is shifted to leave out the zone's centre, so states at a band's very edge aren't sampled; a negative barrier means that the Fermi level lies in the band, and its size is rough", "VASP supplied the band edges' small steps from the k-mesh to the true extrema, and the spin–orbit shift", "the two mixed elements' chemical potentials differ as the energies of formation of InP and AlP do, or as nearly as the contact allows", "InAlP₂ is an ordered crystal, which stands for the alloy with equal parts"], "caution": "Some of these results are doubtful; see the notes after them.", "electron_barrier_eV": 0.87, "hole_barrier_eV": 1.36, "hse06_band_gap_eV": 2.23, "interface_energy_J_per_m2": -0.01, "interface_energy_with_no_reservoir_J_per_m2": 1.02, "values_are": "means over the cells", "cells_without_a_result": 0, "barrier_standard_error_eV": 0.16, "barrier_standard_error_is": "from these cells' scatter", "chemical_potentials_against_the_elements_eV": {"In": -0.36, "Al": -1.1, "P": -0.36, "Sc": -0.89, "Si": -0.89}, "cells": [{"contact_face": "(021)", "contact_strains_percent": [0.5, -2.2], "area_angstrom2": 96.6, "formula": "Al24In24P55Sc43Si32", "electron_barrier_eV": 0.71, "hole_barrier_eV": 1.52, "interface_energy_J_per_m2": -0.14, "rough_electron_barriers_at_the_semiconductors_upper_and_lower_faces_from_the_field_in_its_middle_eV": [0.55, 0.87], "k_mesh": [4, 2, 1], "largest_force_eV_per_angstrom": 0.063, "relaxation_settled": true, "thickest_mixed_layer_angstrom": 2.3, "contact_atoms": 75, "contact_atoms_over_3.6_angstrom_from_the_semiconductors": 47, "structure_from_the_learned_potential": {"lattice_angstrom": [[8.024, 0.0, 0.0], [0.0, 12.035, 0.0], [4.01, 0.125, 38.45]], "species": ["Sc", "Sc", "Sc", "Sc", "Sc", "Sc", "Sc", "Sc", "Si", "Si", "Si", "Si", "Si", "Si", "Si", "Si", "Sc", "Sc", "Sc", "Sc", "Sc", "Sc", "Sc", "Sc", "P", "P", "P", "P", "P", "P", "P", "In", "Sc", "In", "In", "In", "In", "In", "P", "P", "P", "P", "P", "P", "Al", "Al", "Al", "Al", "Al", "Al", "P", "P", "P", "P", "P", "P", "In", "In", "In", "In", "In", "In", "P", "P", "P", "P", "P", "P", "Al", "Al", "Al", "Al", "Al", "Al", "P", "P", "P", "P", "P", "P", "In", "In", "In", "In", "In", "In", "P", "P", "P", "P", "P", "P", "Al", "Al", "Al", "Al", "Al", "Al", "P", "P", "P", "P", "P", "P", "In", "In", "In", "In", "In", "In", "P", "P", "P", "P", "P", "P", "Al", "Al", "Al", "Al", "Al", "Al", "Sc", "Sc", "P", "P", "P", "P", "P", "P", "Sc", "Sc", "Sc", "Sc", "Sc", "Sc", "Sc", "Sc", "Si", "Si", "Si", "Si", "Si", "Si", "Si", "Si", "Sc", "Sc", "Sc", "Sc", "Sc", "Sc", "Sc", "Sc", "Si", "Si", "Si", "Si", "Si", "Si", "Si", "Si", "Sc", "Sc", "Sc", "Sc", "Sc", "Sc", "Sc", "Sc", "Si", "Si", "Si", "Si", "Si", "Si", "Si", "Si"], "cartesian_positions_angstrom": [[2.002, 7.778, -16.389], [6.016, 7.788, -16.384], [0.036, 1.797, -16.292], [3.966, 1.8, -16.29], [3.995, 10.577, -16.205], [6.014, 4.512, -16.203], [0.0, 10.567, -16.199], [2.003, 4.478, -16.174], [6.006, 12.045, -15.061], [3.997, 6.058, -15.078], [1.99, 0.072, -15.043], [0.01, 6.026, -15.043], [3.989, 8.413, -14.638], [0.015, 8.388, -14.631], [6.025, 2.36, -14.601], [1.995, 2.339, -14.299], [4.098, 3.933, -13.387], [1.987, 9.903, -13.326], [6.023, 9.869, -13.323], [7.959, 3.907, -13.222], [6.0, 6.772, -13.228], [2.024, 6.67, -13.146], [4.092, 0.585, -13.081], [7.885, 0.594, -13.071], [3.964, 8.388, -12.403], [0.04, 8.36, -12.394], [5.941, 2.379, -12.257], [1.986, 11.838, -11.543], [6.11, 4.914, -11.558], [2.097, 4.39, -11.539], [5.992, 11.534, -11.391], [1.808, 1.985, -10.172], [4.216, 4.132, -10.122], [1.956, 6.652, -9.875], [1.999, 9.73, -9.864], [6.141, 6.791, -9.788], [6.023, 9.579, -9.764], [6.041, 1.454, -9.791], [3.89, 2.055, -8.429], [4.034, 6.014, -8.322], [0.019, 1.981, -8.346], [3.99, 10.025, -8.28], [0.027, 10.011, -8.256], [0.045, 6.075, -8.27], [8.002, 4.041, -7.072], [0.029, 12.017, -7.013], [3.987, 12.031, -7.026], [0.037, 8.035, -6.936], [4.02, 8.053, -6.953], [3.991, 4.033, -6.95], [6.015, 0.024, -5.743], [6.023, 4.0, -5.724], [6.03, 8.018, -5.681], [2.015, 0.014, -5.7], [1.968, 4.001, -5.723], [2.036, 8.014, -5.659], [6.018, 10.03, -4.14], [6.018, 2.006, -4.14], [6.018, 6.018, -4.14], [2.006, 10.03, -4.14], [2.006, 2.006, -4.14], [2.006, 6.018, -4.14], [0.0, 10.03, -2.588], [0.0, 2.006, -2.588], [0.0, 6.018, -2.588], [4.012, 10.03, -2.588], [4.012, 2.006, -2.588], [4.012, 6.018, -2.588], [0.0, 0.0, -1.294], [0.0, 4.012, -1.294], [0.0, 8.024, -1.294], [4.012, 12.035, -1.294], [4.012, 4.012, -1.294], [4.012, 8.024, -1.294], [6.018, 0.0, 0.0], [6.018, 4.012, 0.0], [6.018, 8.024, 0.0], [2.006, 0.0, 0.0], [2.006, 4.012, 0.0], [2.006, 8.024, 0.0], [6.018, 10.03, 1.552], [6.018, 2.006, 1.552], [6.018, 6.018, 1.552], [2.006, 10.03, 1.552], [2.006, 2.006, 1.552], [2.006, 6.018, 1.552], [0.0, 10.03, 3.104], [0.0, 2.006, 3.104], [0.0, 6.018, 3.104], [4.012, 10.03, 3.104], [4.012, 2.006, 3.104], [4.012, 6.018, 3.104], [0.0, 0.0, 4.398], [0.0, 4.012, 4.398], [0.0, 8.024, 4.398], [4.012, 12.035, 4.398], [4.012, 4.012, 4.398], [4.012, 8.024, 4.398], [6.018, -0.002, 5.672], [6.018, 4.021, 5.728], [6.018, 7.998, 5.724], [2.006, -0.002, 5.672], [2.006, 4.021, 5.728], [2.006, 7.998, 5.724], [6.011, 10.038, 7.212], [1.999, 10.038, 7.212], [2.002, 1.987, 7.227], [6.014, 1.987, 7.227], [6.014, 6.01, 7.304], [2.002, 6.01, 7.304], [4.005, 10.066, 8.716], [8.017, 10.066, 8.716], [8.02, 1.939, 8.738], [4.008, 1.939, 8.738], [8.022, 5.996, 9.072], [4.01, 5.996, 9.072], [8.023, 12.01, 10.115], [4.011, 12.01, 10.115], [4.008, 8.264, 10.201], [8.019, 8.265, 10.202], [4.007, 3.742, 10.227], [8.019, 3.742, 10.227], [2.001, 6.008, 11.137], [6.015, 6.008, 11.139], [2.006, 11.978, 11.316], [6.018, 11.978, 11.316], [2.001, 8.489, 11.545], [6.012, 8.49, 11.545], [2.001, 3.532, 11.577], [6.012, 3.532, 11.577], [8.016, 7.642, 13.254], [4.004, 7.642, 13.254], [1.998, 1.572, 13.276], [6.01, 1.572, 13.276], [8.018, 4.368, 13.308], [4.006, 4.368, 13.308], [2.0, 10.406, 13.362], [6.012, 10.406, 13.362], [6.012, 5.908, 14.344], [2.0, 5.908, 14.345], [4.004, 11.894, 14.51], [8.016, 11.894, 14.51], [4.003, 2.21, 15.041], [8.015, 2.21, 15.041], [1.998, 8.182, 15.11], [6.009, 8.181, 15.11], [1.999, 3.745, 16.178], [6.011, 3.744, 16.177], [8.016, 9.727, 16.188], [4.005, 9.727, 16.188], [4.004, 6.436, 16.322], [8.016, 6.436, 16.321], [6.01, 0.447, 16.366], [1.998, 0.447, 16.367], [1.999, 7.974, 17.482], [6.01, 7.975, 17.482], [4.004, 1.98, 17.467], [8.016, 1.98, 17.467], [1.999, 10.312, 18.03], [6.01, 10.314, 18.029], [4.006, 4.297, 18.023], [8.016, 4.299, 18.023], [2.003, 5.813, 19.158], [6.009, 5.815, 19.156], [4.003, 11.854, 19.168], [8.018, 11.855, 19.168], [1.998, 2.538, 19.296], [6.011, 2.534, 19.297], [4.003, 8.556, 19.312], [8.016, 8.561, 19.307], [1.998, 10.101, 20.427], [6.009, 10.096, 20.424], [4.009, 4.049, 20.426], [8.013, 4.054, 20.425], [2.0, 0.398, 21.007], [6.009, 0.384, 21.005], [4.011, 6.366, 20.991], [8.014, 6.378, 20.97]]}, "structure_relaxed_in_r2scan": {"lattice_angstrom": [[8.024, 0.0, 0.0], [0.0, 12.035, 0.0], [4.009, 0.178, 38.467]], "species": ["Sc", "Sc", "Sc", "Sc", "Sc", "Sc", "Sc", "Sc", "Si", "Si", "Si", "Si", "Si", "Si", "Si", "Si", "Sc", "Sc", "Sc", "Sc", "Sc", "Sc", "Sc", "Sc", "P", "P", "P", "P", "P", "P", "P", "In", "Sc", "In", "In", "In", "In", "In", "P", "P", "P", "P", "P", "P", "Al", "Al", "Al", "Al", "Al", "Al", "P", "P", "P", "P", "P", "P", "In", "In", "In", "In", "In", "In", "P", "P", "P", "P", "P", "P", "Al", "Al", "Al", "Al", "Al", "Al", "P", "P", "P", "P", "P", "P", "In", "In", "In", "In", "In", "In", "P", "P", "P", "P", "P", "P", "Al", "Al", "Al", "Al", "Al", "Al", "P", "P", "P", "P", "P", "P", "In", "In", "In", "In", "In", "In", "P", "P", "P", "P", "P", "P", "Al", "Al", "Al", "Al", "Al", "Al", "Sc", "Sc", "P", "P", "P", "P", "P", "P", "Sc", "Sc", "Sc", "Sc", "Sc", "Sc", "Sc", "Sc", "Si", "Si", "Si", "Si", "Si", "Si", "Si", "Si", "Sc", "Sc", "Sc", "Sc", "Sc", "Sc", "Sc", "Sc", "Si", "Si", "Si", "Si", "Si", "Si", "Si", "Si", "Sc", "Sc", "Sc", "Sc", "Sc", "Sc", "Sc", "Sc", "Si", "Si", "Si", "Si", "Si", "Si", "Si", "Si"], "cartesian_positions_angstrom": [[2.001, 7.768, -16.362], [6.016, 7.77, -16.365], [0.04, 1.768, -16.282], [3.967, 1.772, -16.285], [3.995, 10.58, -16.218], [6.015, 4.52, -16.21], [0.006, 10.572, -16.212], [2.005, 4.473, -16.187], [6.01, 12.035, -15.052], [3.988, 6.054, -15.041], [1.998, 0.057, -15.023], [0.018, 6.021, -15.009], [3.99, 8.436, -14.613], [0.012, 8.418, -14.61], [6.03, 2.382, -14.612], [2.003, 2.33, -14.29], [4.108, 3.934, -13.38], [1.991, 9.902, -13.288], [6.016, 9.864, -13.308], [7.966, 3.913, -13.217], [6.003, 6.801, -13.213], [2.012, 6.715, -13.148], [4.126, 0.573, -13.089], [7.873, 0.571, -13.08], [3.967, 8.384, -12.352], [0.035, 8.372, -12.35], [5.972, 2.362, -12.271], [1.997, 11.878, -11.541], [6.104, 4.871, -11.58], [2.103, 4.372, -11.481], [6.0, 11.533, -11.375], [1.792, 1.995, -10.18], [4.253, 4.132, -10.098], [1.952, 6.642, -9.886], [2.0, 9.696, -9.921], [6.138, 6.798, -9.833], [6.016, 9.566, -9.761], [6.043, 1.462, -9.796], [3.885, 2.051, -8.424], [4.036, 6.023, -8.323], [0.016, 1.98, -8.341], [3.973, 10.03, -8.287], [0.038, 10.013, -8.272], [0.027, 6.06, -8.28], [7.997, 4.041, -7.069], [0.034, 12.003, -7.016], [3.984, 12.021, -7.027], [0.031, 8.03, -6.963], [4.019, 8.058, -6.972], [3.985, 4.032, -6.954], [6.014, 0.02, -5.729], [6.014, 4.001, -5.708], [6.028, 8.023, -5.678], [2.015, 0.013, -5.684], [1.965, 4.003, -5.707], [2.029, 8.017, -5.659], [6.018, 10.03, -4.14], [6.018, 2.006, -4.14], [6.018, 6.018, -4.14], [2.006, 10.03, -4.14], [2.006, 2.006, -4.14], [2.006, 6.018, -4.14], [0.0, 10.03, -2.588], [0.0, 2.006, -2.588], [0.0, 6.018, -2.588], [4.012, 10.03, -2.588], [4.012, 2.006, -2.588], [4.012, 6.018, -2.588], [0.0, 0.0, -1.294], [0.0, 4.012, -1.294], [0.0, 8.024, -1.294], [4.012, 12.035, -1.294], [4.012, 4.012, -1.294], [4.012, 8.024, -1.294], [6.018, 0.0, 0.0], [6.018, 4.012, 0.0], [6.018, 8.024, 0.0], [2.006, 0.0, 0.0], [2.006, 4.012, 0.0], [2.006, 8.024, 0.0], [6.018, 10.03, 1.552], [6.018, 2.006, 1.552], [6.018, 6.018, 1.552], [2.006, 10.03, 1.552], [2.006, 2.006, 1.552], [2.006, 6.018, 1.552], [0.0, 10.03, 3.104], [0.0, 2.006, 3.104], [0.0, 6.018, 3.104], [4.012, 10.03, 3.104], [4.012, 2.006, 3.104], [4.012, 6.018, 3.104], [0.0, 0.0, 4.398], [0.0, 4.012, 4.398], [0.0, 8.024, 4.398], [4.012, 12.035, 4.398], [4.012, 4.012, 4.398], [4.012, 8.024, 4.398], [6.017, -0.006, 5.682], [6.017, 4.008, 5.712], [6.018, 8.006, 5.708], [2.006, -0.006, 5.682], [2.006, 4.009, 5.712], [2.006, 8.005, 5.709], [6.014, 10.025, 7.238], [2.003, 10.025, 7.239], [2.003, 1.99, 7.25], [6.015, 1.99, 7.25], [6.015, 6.006, 7.274], [2.004, 6.006, 7.274], [4.009, 10.02, 8.742], [8.02, 10.021, 8.742], [8.02, 1.967, 8.761], [4.009, 1.966, 8.761], [8.021, 5.991, 9.003], [4.01, 5.99, 9.003], [8.023, 12.001, 10.095], [4.008, 12.001, 10.095], [4.008, 8.195, 10.236], [8.018, 8.196, 10.235], [4.008, 3.799, 10.242], [8.02, 3.8, 10.242], [2.001, 6.015, 11.147], [6.01, 6.015, 11.152], [2.003, 11.968, 11.284], [6.015, 11.969, 11.282], [2.0, 8.516, 11.564], [6.013, 8.516, 11.564], [2.001, 3.512, 11.579], [6.013, 3.512, 11.581], [8.02, 7.623, 13.243], [4.004, 7.623, 13.243], [2.001, 1.536, 13.248], [6.01, 1.535, 13.246], [8.023, 4.363, 13.3], [4.002, 4.362, 13.297], [1.999, 10.428, 13.359], [6.012, 10.428, 13.351], [6.011, 5.902, 14.341], [2.001, 5.897, 14.349], [4.004, 11.907, 14.475], [8.019, 11.908, 14.475], [4.007, 2.224, 15.018], [8.017, 2.225, 15.018], [2.0, 8.189, 15.097], [6.011, 8.187, 15.094], [2.0, 3.74, 16.189], [6.01, 3.741, 16.196], [8.018, 9.718, 16.192], [4.005, 9.719, 16.192], [4.006, 6.446, 16.314], [8.018, 6.445, 16.312], [6.011, 0.463, 16.344], [1.999, 0.463, 16.338], [1.999, 7.973, 17.496], [6.012, 7.976, 17.495], [4.003, 1.98, 17.479], [8.02, 1.98, 17.48], [1.999, 10.319, 18.019], [6.01, 10.325, 18.016], [4.007, 4.309, 18.026], [8.017, 4.31, 18.025], [2.002, 5.813, 19.179], [6.01, 5.809, 19.171], [4.001, 11.858, 19.173], [8.02, 11.86, 19.174], [2.0, 2.576, 19.279], [6.012, 2.57, 19.283], [4.006, 8.592, 19.316], [8.015, 8.598, 19.31], [1.999, 10.134, 20.438], [6.01, 10.127, 20.441], [4.012, 4.079, 20.445], [8.013, 4.084, 20.439], [2.001, 0.43, 21.004], [6.008, 0.43, 21.006], [4.013, 6.402, 21.01], [8.011, 6.414, 20.992]]}}, {"contact_face": "(110)", "contact_strains_percent": [0.9, -2.1], "area_angstrom2": 96.6, "formula": "Al22In24P56Sc40Si30", "electron_barrier_eV": 1.03, "hole_barrier_eV": 1.2, "interface_energy_J_per_m2": 0.13, "rough_electron_barriers_at_the_semiconductors_upper_and_lower_faces_from_the_field_in_its_middle_eV": [0.96, 1.1], "k_mesh": [4, 4, 1], "largest_force_eV_per_angstrom": 0.058, "relaxation_settled": true, "thickest_mixed_layer_angstrom": 1.9, "contact_atoms": 70, "contact_atoms_over_3.6_angstrom_from_the_semiconductors": 46, "structure_from_the_learned_potential": {"lattice_angstrom": [[4.012, 8.024, 0.0], [-8.024, 8.024, 0.0], [1.659, 3.774, 37.777]], "species": ["Si", "Si", "Si", "Si", "Si", "Si", "Si", "Si", "Si", "Si", "Sc", "Sc", "Sc", "Sc", "Sc", "Sc", "Sc", "Sc", "Sc", "Sc", "P", "P", "P", "P", "P", "P", "P", "P", "In", "In", "In", "In", "In", "In", "P", "P", "P", "P", "P", "P", "Al", "Al", "Al", "Al", "Al", "Al", "P", "P", "P", "P", "P", "P", "In", "In", "In", "In", "In", "In", "P", "P", "P", "P", "P", "P", "Al", "Al", "Al", "Al", "Al", "Al", "P", "P", "P", "P", "P", "P", "In", "In", "In", "In", "In", "In", "P", "P", "P", "P", "P", "P", "Al", "Al", "Al", "Al", "Al", "Al", "P", "P", "P", "P", "P", "P", "In", "In", "In", "In", "In", "In", "P", "P", "P", "P", "P", "P", "Al", "Al", "Al", "Al", "Sc", "Sc", "P", "P", "P", "P", "P", "P", "Sc", "Sc", "Sc", "Sc", "Sc", "Sc", "Sc", "Sc", "Si", "Si", "Si", "Si", "Si", "Si", "Si", "Si", "Si", "Si", "Sc", "Sc", "Sc", "Sc", "Sc", "Sc", "Sc", "Sc", "Sc", "Sc", "Si", "Si", "Si", "Si", "Si", "Si", "Si", "Si", "Si", "Si", "Sc", "Sc", "Sc", "Sc", "Sc", "Sc", "Sc", "Sc", "Sc", "Sc"], "cartesian_positions_angstrom": [[-1.57, 4.477, -15.682], [-4.008, 9.338, -15.647], [-0.763, 10.91, -15.647], [1.676, 6.094, -15.645], [-7.175, 7.687, -15.616], [-0.593, 6.578, -15.07], [-3.815, 4.968, -14.993], [2.616, 8.192, -14.961], [-6.248, 9.794, -14.918], [-3.001, 11.399, -14.908], [-1.822, 8.873, -14.098], [-4.919, 7.282, -14.068], [0.627, 4.135, -14.02], [1.449, 10.508, -14.019], [-4.171, 13.692, -13.938], [-2.106, 5.751, -12.974], [0.997, 7.272, -12.898], [-4.586, 10.436, -12.8], [0.265, 0.788, -12.728], [-1.272, 12.107, -12.724], [-2.44, 14.491, -12.225], [-0.289, 9.712, -12.258], [-0.899, 3.359, -12.193], [-3.411, 8.048, -12.103], [2.296, 4.691, -12.109], [-1.333, 7.9, -11.489], [-2.763, 3.958, -11.218], [2.492, 8.159, -11.057], [-6.154, 9.932, -10.19], [-2.033, 10.588, -9.946], [-1.985, 13.588, -9.896], [2.162, 5.972, -9.864], [-1.956, 5.957, -9.69], [1.896, 10.013, -9.525], [-4.099, 10.041, -8.462], [0.125, 5.991, -8.286], [-4.054, 6.06, -8.295], [0.087, 2.082, -8.277], [-3.916, 13.971, -8.273], [-0.196, 10.049, -8.191], [-4.036, 8.104, -7.06], [-7.989, 8.044, -7.03], [-4.016, 11.96, -7.016], [-0.028, 8.019, -6.972], [-4.024, 4.045, -6.951], [0.054, 4.02, -6.942], [-2.024, 12.032, -5.682], [-6.008, 8.031, -5.706], [2.045, 4.012, -5.668], [2.019, 8.027, -5.726], [-1.99, 4.017, -5.698], [-2.044, 8.01, -5.71], [-2.006, 10.03, -4.14], [-6.018, 6.018, -4.14], [-6.018, 10.03, -4.14], [2.006, 6.018, -4.14], [2.006, 10.03, -4.14], [-2.006, 6.018, -4.14], [0.0, 10.03, -2.588], [-4.012, 6.018, -2.588], [-4.012, 10.03, -2.588], [-4.012, 14.041, -2.588], [0.0, 2.006, -2.588], [0.0, 6.018, -2.588], [0.0, 12.035, -1.294], [-4.012, 8.024, -1.294], [-4.012, 12.035, -1.294], [0.0, 0.0, -1.294], [0.0, 4.012, -1.294], [0.0, 8.024, -1.294], [-2.006, 12.035, 0.0], [-6.018, 8.024, 0.0], [2.006, 4.012, 0.0], [2.006, 8.024, 0.0], [-2.006, 4.012, 0.0], [-2.006, 8.024, 0.0], [-2.006, 10.03, 1.552], [-6.018, 6.018, 1.552], [-6.018, 10.03, 1.552], [2.006, 6.018, 1.552], [2.006, 10.03, 1.552], [-2.006, 6.018, 1.552], [0.0, 10.03, 3.104], [-4.012, 6.018, 3.104], [-4.012, 10.03, 3.104], [-4.012, 14.041, 3.104], [0.0, 2.006, 3.104], [0.0, 6.018, 3.104], [0.0, 12.035, 4.398], [-4.012, 8.024, 4.398], [-4.012, 12.035, 4.398], [0.0, 0.0, 4.398], [0.0, 4.012, 4.398], [0.0, 8.024, 4.398], [-2.025, 12.044, 5.709], [-6.009, 8.001, 5.694], [2.007, 4.041, 5.692], [2.012, 8.009, 5.683], [-1.996, 4.007, 5.726], [-2.01, 7.99, 5.676], [-5.976, 10.044, 7.184], [-2.068, 9.993, 7.2], [2.03, 6.035, 7.261], [2.0, 9.987, 7.244], [-2.103, 6.024, 7.284], [-5.899, 6.013, 7.296], [-0.064, 10.051, 8.741], [-3.983, 14.122, 8.796], [-0.016, 6.146, 8.799], [0.064, 1.918, 8.8], [-3.992, 6.226, 8.902], [-4.028, 9.893, 8.913], [0.021, 4.02, 9.83], [-3.93, 4.124, 9.84], [-3.862, 12.023, 9.847], [-0.218, 8.163, 10.17], [-6.077, 9.453, 10.453], [3.125, 6.569, 11.155], [-1.832, 3.833, 11.242], [2.024, 3.994, 11.281], [-1.912, 12.217, 11.309], [-1.942, 7.927, 11.824], [1.413, 8.214, 11.824], [-7.047, 7.847, 12.384], [-0.46, 5.754, 12.523], [-2.834, 10.22, 12.658], [-3.782, 3.828, 12.804], [-0.968, 1.928, 13.23], [-2.486, 13.512, 13.624], [-3.322, 7.099, 13.765], [-0.147, 8.651, 13.803], [-5.746, 11.89, 13.838], [-7.662, 7.787, 14.622], [-4.563, 9.431, 14.671], [-2.03, 4.585, 14.689], [1.152, 6.202, 14.731], [-1.27, 10.929, 14.791], [-6.836, 9.896, 15.297], [-3.515, 11.516, 15.289], [-4.358, 5.1, 15.298], [2.16, 8.306, 15.314], [-1.119, 6.676, 15.368], [-4.65, 13.821, 16.321], [0.975, 10.594, 16.305], [-5.497, 7.398, 16.364], [0.127, 4.176, 16.336], [-2.32, 8.972, 16.361], [0.596, 7.33, 17.397], [-1.84, 12.132, 17.414], [-0.232, 0.907, 17.474], [-2.658, 5.701, 17.399], [-5.074, 10.536, 17.376], [-0.583, 9.628, 18.416], [-2.994, 14.441, 18.434], [-1.386, 3.213, 18.43], [-3.809, 8.012, 18.443], [1.829, 4.812, 18.421], [-2.863, 10.138, 19.021], [2.771, 6.924, 19.052], [-3.654, 3.722, 19.026], [-6.057, 8.54, 19.058], [-0.435, 5.338, 19.023], [-4.014, 12.442, 20.067], [1.622, 9.24, 20.048], [-4.81, 6.024, 20.076], [0.822, 2.831, 20.067], [-1.604, 7.631, 20.042], [1.255, 5.942, 21.129], [-1.17, 10.767, 21.105], [-7.571, 7.55, 21.15], [-1.946, 4.357, 21.112], [-4.367, 9.151, 21.135]]}, "structure_relaxed_in_r2scan": {"lattice_angstrom": [[4.012, 8.024, 0.0], [-8.024, 8.024, 0.0], [1.659, 3.762, 37.776]], "species": ["Si", "Si", "Si", "Si", "Si", "Si", "Si", "Si", "Si", "Si", "Sc", "Sc", "Sc", "Sc", "Sc", "Sc", "Sc", "Sc", "Sc", "Sc", "P", "P", "P", "P", "P", "P", "P", "P", "In", "In", "In", "In", "In", "In", "P", "P", "P", "P", "P", "P", "Al", "Al", "Al", "Al", "Al", "Al", "P", "P", "P", "P", "P", "P", "In", "In", "In", "In", "In", "In", "P", "P", "P", "P", "P", "P", "Al", "Al", "Al", "Al", "Al", "Al", "P", "P", "P", "P", "P", "P", "In", "In", "In", "In", "In", "In", "P", "P", "P", "P", "P", "P", "Al", "Al", "Al", "Al", "Al", "Al", "P", "P", "P", "P", "P", "P", "In", "In", "In", "In", "In", "In", "P", "P", "P", "P", "P", "P", "Al", "Al", "Al", "Al", "Sc", "Sc", "P", "P", "P", "P", "P", "P", "Sc", "Sc", "Sc", "Sc", "Sc", "Sc", "Sc", "Sc", "Si", "Si", "Si", "Si", "Si", "Si", "Si", "Si", "Si", "Si", "Sc", "Sc", "Sc", "Sc", "Sc", "Sc", "Sc", "Sc", "Sc", "Sc", "Si", "Si", "Si", "Si", "Si", "Si", "Si", "Si", "Si", "Si", "Sc", "Sc", "Sc", "Sc", "Sc", "Sc", "Sc", "Sc", "Sc", "Sc"], "cartesian_positions_angstrom": [[-1.569, 4.482, -15.678], [-3.991, 9.339, -15.651], [-0.769, 10.915, -15.65], [1.686, 6.099, -15.648], [-7.167, 7.687, -15.613], [-0.584, 6.589, -15.04], [-3.827, 4.997, -14.992], [2.614, 8.214, -14.952], [-6.241, 9.806, -14.905], [-3.008, 11.426, -14.897], [-1.83, 8.906, -14.068], [-4.912, 7.302, -14.075], [0.637, 4.146, -14.047], [1.418, 10.536, -14.023], [-4.163, 13.725, -13.954], [-2.11, 5.737, -12.99], [1.033, 7.273, -12.89], [-4.589, 10.447, -12.806], [0.267, 0.796, -12.728], [-1.271, 12.115, -12.752], [-2.426, 14.514, -12.214], [-0.264, 9.711, -12.228], [-0.902, 3.314, -12.214], [-3.402, 8.103, -12.055], [2.289, 4.709, -12.122], [-1.306, 7.841, -11.496], [-2.742, 3.951, -11.214], [2.525, 8.139, -11.002], [-6.169, 9.912, -10.179], [-2.027, 10.616, -9.968], [-2.006, 13.626, -9.892], [2.152, 5.943, -9.855], [-1.956, 5.952, -9.692], [1.9, 10.012, -9.503], [-4.098, 10.044, -8.466], [0.117, 5.978, -8.28], [-4.052, 6.044, -8.296], [0.083, 2.068, -8.261], [-3.926, 13.968, -8.252], [-0.207, 10.038, -8.195], [-4.035, 8.098, -7.066], [-7.997, 8.034, -7.024], [-4.011, 11.953, -7.013], [-0.034, 8.008, -6.974], [-4.021, 4.033, -6.949], [0.054, 4.008, -6.937], [-2.02, 12.032, -5.676], [-6.008, 8.031, -5.705], [2.047, 4.011, -5.663], [2.011, 8.023, -5.72], [-1.99, 4.016, -5.692], [-2.048, 8.012, -5.705], [-2.006, 10.03, -4.14], [-6.018, 6.018, -4.14], [-6.018, 10.03, -4.14], [2.006, 6.018, -4.14], [2.006, 10.03, -4.14], [-2.006, 6.018, -4.14], [0.0, 10.03, -2.588], [-4.012, 6.018, -2.588], [-4.012, 10.03, -2.588], [-4.012, 14.041, -2.588], [0.0, 2.006, -2.588], [0.0, 6.018, -2.588], [0.0, 12.035, -1.294], [-4.012, 8.024, -1.294], [-4.012, 12.035, -1.294], [0.0, 0.0, -1.294], [0.0, 4.012, -1.294], [0.0, 8.024, -1.294], [-2.006, 12.035, 0.0], [-6.018, 8.024, 0.0], [2.006, 4.012, 0.0], [2.006, 8.024, 0.0], [-2.006, 4.012, 0.0], [-2.006, 8.024, 0.0], [-2.006, 10.03, 1.552], [-6.018, 6.018, 1.552], [-6.018, 10.03, 1.552], [2.006, 6.018, 1.552], [2.006, 10.03, 1.552], [-2.006, 6.018, 1.552], [0.0, 10.03, 3.104], [-4.012, 6.018, 3.104], [-4.012, 10.03, 3.104], [-4.012, 14.041, 3.104], [0.0, 2.006, 3.104], [0.0, 6.018, 3.104], [0.0, 12.035, 4.398], [-4.012, 8.024, 4.398], [-4.012, 12.035, 4.398], [0.0, 0.0, 4.398], [0.0, 4.012, 4.398], [0.0, 8.024, 4.398], [-2.026, 12.045, 5.706], [-6.01, 8.008, 5.698], [2.008, 4.047, 5.694], [2.013, 8.016, 5.686], [-1.997, 4.012, 5.717], [-2.014, 7.998, 5.68], [-5.969, 10.053, 7.2], [-2.076, 10.001, 7.213], [2.031, 6.043, 7.272], [1.993, 9.999, 7.245], [-2.104, 6.025, 7.289], [-5.891, 6.014, 7.3], [-0.066, 10.044, 8.742], [-3.974, 14.125, 8.791], [-0.02, 6.161, 8.8], [0.055, 1.935, 8.79], [-3.991, 6.218, 8.912], [-4.028, 9.884, 8.936], [0.012, 4.039, 9.819], [-3.935, 4.111, 9.841], [-3.856, 12.029, 9.834], [-0.226, 8.17, 10.173], [-6.123, 9.503, 10.491], [3.114, 6.566, 11.158], [-1.835, 3.828, 11.227], [2.036, 4.025, 11.261], [-1.924, 12.239, 11.306], [-1.964, 7.942, 11.789], [1.413, 8.234, 11.8], [-7.087, 7.87, 12.352], [-0.494, 5.765, 12.522], [-2.844, 10.22, 12.657], [-3.78, 3.848, 12.803], [-0.967, 1.976, 13.287], [-2.469, 13.532, 13.628], [-3.296, 7.086, 13.774], [-0.137, 8.618, 13.764], [-5.741, 11.857, 13.814], [-7.66, 7.798, 14.602], [-4.563, 9.384, 14.652], [-2.007, 4.572, 14.672], [1.177, 6.19, 14.686], [-1.272, 10.925, 14.761], [-6.817, 9.908, 15.313], [-3.52, 11.506, 15.275], [-4.348, 5.094, 15.288], [2.144, 8.316, 15.296], [-1.105, 6.681, 15.364], [-4.649, 13.828, 16.317], [0.972, 10.608, 16.299], [-5.526, 7.398, 16.362], [0.13, 4.188, 16.334], [-2.302, 8.989, 16.358], [0.612, 7.307, 17.388], [-1.831, 12.109, 17.402], [-0.233, 0.896, 17.458], [-2.638, 5.688, 17.385], [-5.058, 10.518, 17.365], [-0.572, 9.619, 18.414], [-2.994, 14.431, 18.426], [-1.381, 3.205, 18.428], [-3.802, 8.001, 18.42], [1.834, 4.801, 18.415], [-2.856, 10.142, 19.028], [2.768, 6.931, 19.063], [-3.651, 3.73, 19.032], [-6.061, 8.545, 19.059], [-0.436, 5.34, 19.034], [-4.016, 12.454, 20.073], [1.618, 9.25, 20.065], [-4.814, 6.037, 20.066], [0.826, 2.843, 20.075], [-1.609, 7.644, 20.051], [1.264, 5.92, 21.123], [-1.155, 10.747, 21.106], [-7.566, 7.539, 21.144], [-1.938, 4.341, 21.115], [-4.365, 9.14, 21.126]]}}], "notes_on_the_results": {"notes": ["in cells 1 and 2 the two interfaces together are rich in the semiconductor's anions, as the search could choose among a face's endings and add atoms; a real contact with fewer to draw on could have another barrier", "in all of its cells the two crystals have mixed, so the interface isn't abrupt: the barrier there is that of the mixed layer found, and not of the contact's own crystal and face, and the interface energy includes the heat of that reaction, as far as this thin cell and short search let it go", "the search could add or remove atoms at the chemical potentials given, as if from a reservoir, and the interface energy includes what that gained; had the two crystals been their only source, with pure elements left over or the alloy's proportions shifted, the same cells would give 1.02 J/m², or less if those elements reacted in turn", "along (001) this ordered alloy is a stack of pure planes, and the search tried only three of each face's four endings, so which parent compound's layer meets the contact, and a surplus of up to a plane, may come from that limit or from only a slight preference"]}, "run_times": ["structure search with the learned potential PET-MAD, 5 runs (113 to 178 atoms): 516 to 1,073 s each on 16 vCPUs (AMD EPYC, Intel Xeon).", "r²SCAN relaxation in our DFT code, 2 runs (172 to 178 atoms): 129 to 172 s each on 16 vCPUs (AMD EPYC, Intel Xeon).", "r²SCAN single point in our DFT code (178 atoms): 1,837 s on 16 vCPUs (Intel Xeon).", "r²SCAN single point in our DFT code (172 atoms): 212 s on 16 vCPUs (AMD EPYC)."]}